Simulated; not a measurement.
{"material": "amorphous SiO₂/largely crystalline HfO₂ with an oxide layer of 75% Zr and 25% Gd", "family": "dipole layers between amorphous silica and largely crystalline hafnia", "design": {"dopant": "Gd", "codopant": "Zr", "share": 75}, "added_cations_1e14_per_cm2": {"Gd": 1.81, "Zr": 5.44}, "method": "Learned potentials made this structure. NEP89 quenched the two films, and PET-MAD relaxed them, and then, with every mass set to 25 u, melted the middle of the stack at 5000 K, held it at 3200 K for 4.5 ps, cooled it to 1400 K in 9 ps and then to 100 K, and relaxed it. r²SCAN in VASP at 420 eV (PAW, Γ point, dipole correction) then relaxed it for up to 12 steps, towards 0.12 eV/Å. Atoms tagged 0 stayed where the potentials put them, and those tagged 2 moved as one body. A threshold shift is the vacuum step of a blank, which is the same stack with a layer of HfO₂, less this stack's. The learned potential is poor for open 4f shells, so it melted Y in place of Gd, and only the DFT relaxation tells the two apart. There Gd is trivalent, with its 4f electrons held in the core, so their levels are left out of the gap. Our DFT code has no PAW file of Eu, Gd or Yb with 4f in the core, so VASP calculated these cells. The undoped ones are our DFT code's.", "check_against_measurements": "This method missed its check: for six elements, differences between mean shifts were 0.32 V off, where 0.25 was allowed and predicting no change gives 0.44. That supports a large change's direction, and not its size. The other quantities are unchecked. Measured with Gd alone, in other stacks: about −0.35 V from a cap of unknown dose, though +0.11 V without the gate's silicon overlayer (Caraveo-Frescas et al., Applied Physics Letters, 2012). No measured shift was compared for Zr.", "limits": "There is no silicon channel, gate metal or fixed charge, and the layer was put at the interface by hand. The potentials have no explicit long-range electrostatics. PET-MAD's energies favour large dipoles more than r²SCAN's do, so it probably exaggerates differences between layers. The slab's free faces can set its gap. The melt's height is fixed by an assumed volume for each oxide, which the added thickness mostly repeats.", "note": "This is one small glass. Its step scatters from glass to glass by 0.6 to 1.2 V, depending on the layer, so only the mean of many is a prediction. A state's shares are of its weight inside VASP's PAW spheres, and another division would give other shares.", "zero_of_the_shifts": "The blank only adds HfO₂ to HfO₂, which should shift nothing, yet its vacuum step lies 0.26 ± 0.05 V from that of the stack with no layer, for an unknown cause. So the zero of these shifts is unsure by about that much, and those from the blank were mostly more negative than the measured ones. This layer's mean shift is negative from the blank and positive from the stack with no layer, so the calculation doesn't show which way it moves a threshold.", "threshold_shift_of_all_cells_V": {"mean": -0.094, "standard_error": 0.072, "cells": 128, "mean_from_the_stack_with_no_layer": 0.171}, "r2SCAN": {"vacuum_step_hafnia_less_silica_eV": -0.574, "slab_gap_eV": 3.873, "highest_filled_state_shares": {"Si": 0.0, "O": 0.9, "Hf": 0.1, "Zr": 0.0, "Gd": 0.0}, "lowest_empty_state_shares": {"Si": 0.01, "O": 0.16, "Hf": 0.09, "Zr": 0.73, "Gd": 0.01}, "threshold_shift_V": -0.674, "largest_force_left_eV_per_angstrom": 0.081, "dopants": {"Gd": {"effective_coordination_number": 5.34, "oxygen_bond_angstrom": 2.307, "share_of_its_oxygens_on_Si": 0.67, "share_of_its_oxygens_on_Hf": 0.58}, "Zr": {"effective_coordination_number": 5.1, "oxygen_bond_angstrom": 2.074, "share_of_its_oxygens_on_Si": 0.48, "share_of_its_oxygens_on_Hf": 0.44}}, "Si_O_Si_bridges": 38, "oxygens_on_one_Si": 19, "O_O_bonds": 0}, "structure_from_the_learned_potentials": {"cell_angstrom": [10.5, 10.5, 29.0], "elements": "Si O O O O O O Si O Si O O Si O Si Si O O O O O O O Si O Si Si Si O Si O O Si O Si O O O Si Si O O O O O O Si Si O O O O O O Si Si O O O O O Si Si O O O O Si O Si O Si Hf O O Hf O O Hf Hf Hf O O Hf O O Hf O O O O O O Hf Hf O O Hf O O O O O O O O Hf O O Hf O O Hf Hf O O Hf O O O O O O Hf O Hf O O O Hf O O O Hf Hf Hf Hf O O O O O Hf Hf O Zr O Zr Gd O Zr O O Zr O O O Gd O Zr O Zr O O O O O", "tags": "11101010101011101001100101010110001111101001011000011100110100110100000121111222111222112121221211121112111222122122121122212111121221212121222211111111111111111111111", "positions_angstrom": [[8.593, 0.48, 15.182], [5.477, 7.5, 12.113], [1.362, 8.812, 14.201], [4.388, 4.452, 6.007], [1.042, 9.695, 11.668], [7.135, 4.186, 5.94], [3.542, 3.143, 11.796], [8.097, 5.47, 6.316], [9.428, 0.616, 12.822], [2.338, 1.19, 5.752], [6.548, 1.451, 9.721], [5.652, 2.505, 7.384], [5.53, 6.29, 10.94], [5.498, 5.062, 11.959], [1.628, 7.287, 13.569], [0.326, 8.301, 8.376], [9.157, 8.585, 12.145], [5.387, 7.601, 7.985], [7.51, 8.94, 6.918], [9.202, 1.769, 10.423], [1.811, 5.714, 18.368], [2.685, 3.723, 7.719], [7.8, 0.941, 7.509], [0.118, 2.579, 10.699], [9.202, 10.196, 5.363], [7.678, 2.336, 10.551], [0.176, 9.542, 5.694], [4.797, 7.395, 13.659], [9.549, 5.746, 5.615], [2.957, 1.783, 11.209], [6.948, 6.278, 10.11], [5.148, 8.707, 5.723], [6.307, 1.23, 8.156], [0.181, 9.492, 7.308], [4.046, 7.905, 9.02], [0.901, 7.172, 12.091], [10.234, 8.257, 9.824], [4.244, 6.56, 10.0], [7.34, 5.092, 9.046], [5.132, 10.328, 5.979], [0.928, 6.034, 14.345], [1.743, 5.409, 5.779], [5.978, 4.854, 8.221], [1.323, 1.652, 11.459], [0.517, 6.892, 7.586], [3.254, 1.739, 9.599], [6.994, 5.81, 15.496], [0.481, 6.482, 6.012], [0.49, 7.967, 5.226], [2.345, 2.781, 5.294], [3.814, 0.568, 5.434], [7.859, 9.807, 14.216], [2.505, 8.207, 8.613], [10.284, 3.777, 11.702], [2.765, 4.144, 6.149], [6.256, 7.944, 6.654], [7.753, 3.807, 9.894], [5.144, 2.919, 14.569], [8.501, 5.274, 7.891], [3.759, 0.617, 12.02], [6.557, 0.323, 5.316], [7.849, 10.387, 6.247], [8.354, 9.905, 12.646], [4.976, 8.986, 13.954], [1.267, 0.123, 5.122], [0.879, 2.766, 9.261], [5.297, 0.058, 7.605], [2.272, 2.344, 8.465], [1.971, 1.234, 7.335], [5.749, 4.013, 6.83], [7.004, 6.656, 6.036], [0.118, 8.433, 11.427], [9.969, 2.223, 23.443], [4.593, 2.536, 17.784], [7.204, 2.008, 18.097], [0.281, 5.609, 19.749], [1.419, 2.143, 14.018], [3.571, 3.972, 23.87], [2.129, 7.47, 22.348], [4.72, 5.72, 23.436], [6.216, 2.524, 16.213], [9.897, 0.713, 19.646], [7.035, 4.043, 20.169], [9.968, 5.722, 23.451], [5.969, 5.721, 21.851], [6.011, 0.47, 23.817], [0.689, 2.282, 19.806], [1.967, 3.986, 20.199], [8.82, 7.473, 23.878], [6.578, 4.502, 16.349], [8.823, 0.479, 23.878], [1.844, 0.486, 20.294], [8.821, 3.971, 23.873], [4.718, 9.218, 23.441], [0.715, 9.341, 19.747], [0.719, 9.216, 21.866], [10.062, 9.43, 17.934], [0.871, 5.792, 16.461], [4.665, 8.889, 17.759], [0.762, 3.974, 23.816], [7.064, 7.264, 20.168], [4.561, 7.527, 20.013], [7.343, 9.037, 18.409], [3.247, 9.219, 22.054], [1.915, 7.609, 20.153], [2.152, 9.363, 18.229], [3.209, 4.042, 18.46], [8.498, 2.224, 22.054], [0.763, 0.472, 23.816], [7.384, 7.472, 22.344], [9.89, 7.542, 19.687], [3.571, 7.47, 23.868], [9.97, 9.222, 23.453], [5.78, 5.676, 19.83], [8.498, 9.224, 22.067], [3.243, 5.721, 22.052], [8.296, 0.353, 18.538], [0.726, 2.221, 21.86], [7.925, 1.952, 15.122], [7.152, 0.451, 20.225], [0.717, 5.725, 21.864], [3.25, 2.219, 22.059], [6.012, 3.977, 23.816], [5.881, 2.316, 19.687], [3.572, 0.468, 23.872], [5.809, 9.079, 19.744], [1.842, 2.333, 18.094], [3.242, 6.993, 13.486], [4.575, 3.876, 19.968], [7.386, 0.474, 22.35], [4.418, 5.752, 18.228], [8.496, 5.724, 22.063], [6.011, 7.467, 23.812], [8.96, 7.6, 17.84], [7.382, 3.974, 22.344], [3.177, 7.439, 18.49], [4.718, 2.221, 23.448], [0.031, 3.922, 15.771], [5.972, 2.227, 21.866], [10.198, 7.594, 16.226], [0.762, 7.473, 23.826], [5.972, 9.217, 21.859], [2.133, 3.97, 22.343], [2.135, 0.47, 22.345], [2.251, 7.452, 16.526], [5.126, 9.654, 11.81], [8.095, 5.453, 14.378], [1.074, 9.178, 16.378], [9.873, 4.452, 13.723], [4.752, 0.442, 19.474], [5.303, 3.266, 12.688], [9.95, 3.822, 19.748], [7.033, 10.11, 11.762], [0.849, 0.356, 13.346], [9.818, 5.749, 17.86], [7.367, 7.058, 16.53], [4.618, 9.09, 10.043], [6.192, 9.062, 16.075], [2.539, 4.247, 16.386], [3.786, 0.429, 17.65], [2.257, 0.477, 16.164], [1.542, 2.592, 15.951], [8.005, 10.348, 16.545], [5.641, 6.55, 14.738], [7.005, 2.456, 12.013], [10.23, 0.29, 15.268], [5.28, 0.549, 16.309]]}, "structure_after_r2SCAN": {"cell_angstrom": [10.5, 10.5, 29.0], "elements": "Si O O O O O O Si O Si O O Si O Si Si O O O O O O O Si O Si Si Si O Si O O Si O Si O O O Si Si O O O O O O Si Si O O O O O O Si Si O O O O O Si Si O O O O Si O Si O Si Hf O O Hf O O Hf Hf Hf O O Hf O O Hf O O O O O O Hf Hf O O Hf O O O O O O O O Hf O O Hf O O Hf Hf O O Hf O O O O O O Hf O Hf O O O Hf O O O Hf Hf Hf Hf O O O O O Hf Hf O Zr O Zr Gd O Zr O O Zr O O O Gd O Zr O Zr O O O O O", "tags": "11101010101011101001100101010110001111101001011000011100110100110100000121111222111222112121221211121112111222122122121122212111121221212121222211111111111111111111111", "positions_angstrom": [[8.702, 0.445, 15.11], [5.559, 7.489, 12.086], [1.473, 8.724, 14.152], [4.388, 4.452, 6.007], [1.11, 9.663, 11.637], [7.135, 4.186, 5.94], [3.564, 3.123, 11.802], [8.097, 5.47, 6.316], [9.51, 0.564, 12.795], [2.338, 1.19, 5.752], [6.547, 1.422, 9.724], [5.652, 2.505, 7.384], [5.565, 6.265, 10.938], [5.526, 5.044, 11.969], [1.716, 7.198, 13.526], [0.326, 8.301, 8.376], [9.248, 8.522, 12.166], [5.387, 7.601, 7.985], [7.51, 8.94, 6.918], [9.216, 1.698, 10.397], [1.944, 5.669, 18.301], [2.685, 3.723, 7.719], [7.8, 0.941, 7.509], [0.131, 2.516, 10.679], [9.202, 10.196, 5.363], [7.704, 2.29, 10.54], [0.176, 9.542, 5.694], [4.873, 7.363, 13.625], [9.549, 5.746, 5.615], [2.99, 1.767, 11.189], [6.985, 6.239, 10.115], [5.148, 8.707, 5.723], [6.307, 1.23, 8.156], [0.181, 9.492, 7.308], [4.056, 7.888, 9.034], [1.008, 7.119, 12.035], [10.264, 8.252, 9.829], [4.275, 6.538, 10.007], [7.353, 5.061, 9.046], [5.132, 10.328, 5.979], [1.008, 5.954, 14.31], [1.743, 5.409, 5.779], [5.978, 4.854, 8.221], [1.359, 1.616, 11.426], [0.517, 6.892, 7.586], [3.284, 1.756, 9.579], [7.077, 5.748, 15.474], [0.481, 6.482, 6.012], [0.49, 7.967, 5.226], [2.345, 2.781, 5.294], [3.814, 0.568, 5.434], [7.909, 9.78, 14.169], [2.513, 8.189, 8.619], [10.283, 3.723, 11.655], [2.765, 4.144, 6.149], [6.256, 7.944, 6.654], [7.765, 3.746, 9.846], [5.213, 2.792, 14.542], [8.501, 5.274, 7.891], [3.792, 0.597, 11.996], [6.557, 0.323, 5.316], [7.849, 10.387, 6.247], [8.432, 9.856, 12.606], [5.002, 8.966, 13.899], [1.267, 0.123, 5.122], [0.873, 2.732, 9.241], [5.297, 0.058, 7.605], [2.272, 2.344, 8.465], [1.971, 1.234, 7.335], [5.749, 4.013, 6.83], [7.004, 6.656, 6.036], [0.196, 8.385, 11.421], [10.083, 2.184, 23.346], [4.728, 2.496, 17.71], [7.319, 1.957, 18.022], [0.421, 5.555, 19.675], [1.364, 2.16, 13.966], [3.685, 3.932, 23.772], [2.243, 7.431, 22.25], [4.834, 5.681, 23.338], [6.328, 2.451, 16.173], [10.037, 0.709, 19.52], [7.157, 4.002, 20.086], [10.081, 5.683, 23.354], [6.083, 5.682, 21.753], [6.125, 0.43, 23.72], [0.832, 2.244, 19.723], [2.102, 3.945, 20.115], [8.934, 7.434, 23.781], [6.595, 4.438, 16.289], [8.937, 0.44, 23.78], [1.966, 0.444, 20.203], [8.934, 3.932, 23.776], [4.832, 9.178, 23.344], [0.844, 9.305, 19.665], [0.833, 9.176, 21.769], [10.164, 9.383, 17.877], [0.991, 5.756, 16.421], [4.772, 8.855, 17.714], [0.876, 3.934, 23.718], [7.192, 7.221, 20.071], [4.696, 7.491, 19.934], [7.46, 8.994, 18.324], [3.361, 9.18, 21.956], [2.051, 7.583, 20.068], [2.266, 9.333, 18.146], [3.351, 4.018, 18.387], [8.612, 2.184, 21.956], [0.877, 0.433, 23.719], [7.498, 7.433, 22.247], [10.041, 7.502, 19.622], [3.685, 7.431, 23.771], [10.084, 9.182, 23.356], [5.918, 5.64, 19.748], [8.612, 9.185, 21.969], [3.357, 5.681, 21.955], [8.417, 0.311, 18.467], [0.84, 2.182, 21.763], [8.075, 1.94, 15.054], [7.286, 0.403, 20.14], [0.831, 5.686, 21.767], [3.364, 2.18, 21.962], [6.126, 3.938, 23.719], [6.01, 2.284, 19.609], [3.686, 0.429, 23.775], [5.926, 9.043, 19.658], [2.015, 2.289, 18.02], [3.335, 6.905, 13.442], [4.711, 3.836, 19.875], [7.499, 0.434, 22.252], [4.535, 5.722, 18.169], [8.61, 5.684, 21.966], [6.125, 7.428, 23.715], [9.088, 7.547, 17.813], [7.496, 3.934, 22.247], [3.306, 7.401, 18.424], [4.832, 2.181, 23.351], [0.19, 3.868, 15.829], [6.086, 2.188, 21.768], [10.324, 7.537, 16.191], [0.875, 7.433, 23.728], [6.086, 9.177, 21.762], [2.247, 3.931, 22.246], [2.248, 0.43, 22.248], [2.376, 7.404, 16.471], [5.201, 9.649, 11.802], [8.157, 5.348, 14.353], [1.183, 9.124, 16.316], [9.93, 4.251, 13.747], [4.891, 0.411, 19.398], [5.337, 3.226, 12.68], [10.099, 3.777, 19.664], [7.129, 10.068, 11.692], [0.947, 0.305, 13.325], [9.945, 5.707, 17.818], [7.505, 6.956, 16.52], [4.632, 9.072, 10.056], [6.322, 8.995, 16.017], [2.72, 4.232, 16.312], [3.891, 0.396, 17.595], [2.378, 0.441, 16.053], [1.731, 2.576, 15.898], [8.118, 10.344, 16.486], [5.766, 6.585, 14.723], [7.052, 2.428, 12.01], [10.326, 0.167, 15.192], [5.403, 0.506, 16.264]]}, "run_times": ["melt and quench of 2 cells with the learned potential PET-MAD, 64 runs (167 atoms): 2,199 to 8,080 s each on 4 vCPUs (AMD EPYC, Intel Xeon).", "r²SCAN relaxation in VASP, 128 runs (167 atoms): 835 to 5,429 s each on 16 vCPUs (AMD EPYC, Intel Xeon).", "HSE06 single point in VASP, 4 runs (167 atoms): 1,705 to 3,071 s each on 16 vCPUs (AMD EPYC, Intel Xeon)."]}